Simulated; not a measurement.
{"material": "amorphous Zr₆₉Y₃₁ oxide", "family": "amorphous high-κ oxides", "design": {"base": "Zr", "second": "Y", "second_percent": 31, "third": null, "third_percent": 0, "fourth": null, "fourth_percent": 0, "nitrogen": 0}, "nominal_atomic_percent": {"O": 64.85, "Y": 10.9, "Zr": 24.25}, "method": "One cell of this glass, which learned potentials quenched from the melt and DFT then relaxed. One cell's values scatter about the glass's. Springs kept the hot anions from pairing. So fast a quench leaves more disorder than a real glass has, and the composition may really crystallise or unmix. VASP then calculated the cells in r²SCAN+rVV10 at one k-point, without spin. A cell counts as relaxed if no force is over 0.15 eV/Å. A learned potential proposes how the ions follow a strain or a field, and directions in which it slides are pinned. That can leave one cell's modulus a fifth too high. The moduli are Voigt's averages, an upper bound. Neighbours are counted within 1.32 times the cation's usual distance to its three nearest anions, and their means are over the cations. The mean bond length averages each kind of bond's median. The formation energy is from the elements' crystals and molecules, whose runs had their own cutoff and k-meshes, with no correction. The electrons' responses are plain r²SCAN's. The spectrum is of independent electrons on a finer mesh, with the empty bands raised by HSE06's shift. Tauc's line is fitted where α is 30,000 to 200,000 per cm, and no gap is given where it ends well below the cells' lowest transitions. The index is at 633 nm, from ε∞ in a finite field, with that spectrum's dispersion.", "check_against_measurements": {"summary": "Against measurements on dense films and bulk glasses of oxides and oxynitrides, this method's mean error, and its root-mean-square error in a change, were: density 1% low and 5% (45 cases); Young's modulus 18% low and 21% (29 cases); index 1% high and 3% (34 cases); dielectric constant κ 3% low and 37% (76 cases); Tauc gap 13% low and 23% (31 cases, and 1 with no value). Over amorphous materials of all sorts, they were 1% high and 2% for 50 bond lengths, and 1% high and 13% for 53 coordination numbers. No formation energy or thermal conductivity was compared.", "properties": {"density": {"bar": "met", "least_change_taken_as_resolved": "12%"}, "Young's modulus": {"bar": "missed, with an error in a change of 21% (23% among films), against a bar of 11% and 64% for predicting no change", "least_change_taken_as_resolved": "26%"}, "refractive index": {"bar": "missed, with an error in a change of 4.1% among films, against a bar of 3.5% and 19% for predicting no change", "least_change_taken_as_resolved": "7%"}, "dielectric constant κ": {"bar": "missed, with an error in a change of 37% (45% among films), against a bar of 15% and 90% for predicting no change", "least_change_taken_as_resolved": "57%"}, "Tauc gap": {"bar": "missed, with an error in a change of 23%, against a bar of 9% and 39% for predicting no change", "least_change_taken_as_resolved": "26%"}, "mean bond length": {"bar": "missed, with an error in a change of 2.7% among films, against a bar of 2% and 22% for predicting no change", "least_change_taken_as_resolved": "4%"}, "mean coordination number": {"bar": "missed, with an error in a change of 13% (15% among films), against a bar of 10% and 69% for predicting no change", "least_change_taken_as_resolved": "17%"}}}, "known_limit": "In the comparison with measurements, five of nine films with much La or Zr had a calculated κ of 1.6 to 1.8 times the measured one, though two of LaLuO₃ had a third too little. So a rise in κ that comes from adding either may not be real.", "atoms_in_the_cell": {"O": 66, "Y": 12, "Zr": 24}, "density_g_per_cm3": 5.329, "youngs_modulus_gpa": 130.562, "mean_coordination": 6.389, "mean_bond_length_angstrom": 2.192, "formation_energy_ev_per_atom": -3.739, "static_dielectric_constant": 21.354, "refractive_index": 2.107, "tauc_gap_ev": 5.164, "bulk_modulus_gpa": 105.64, "shear_modulus_gpa": 50.448, "electronic_dielectric_constant": 4.297, "hse06_gap_between_levels_at_gamma_ev": 5.034, "failures": [], "structure_from_the_learned_potential": {"cubic_cell_side_angstrom": 11.047, "positions_angstrom": {"O": [[0.799, 10.755, 2.727], [5.252, 8.025, 7.856], [6.056, 0.49, 3.9], [4.187, 2.072, 10.133], [2.315, 9.091, 8.556], [4.578, 8.325, 5.055], [0.698, 2.921, 6.487], [2.77, 8.002, 0.401], [8.206, 8.902, 10.05], [11.029, 4.424, 2.268], [10.226, 2.412, 3.898], [1.882, 5.536, 5.567], [8.499, 10.14, 3.286], [8.004, 0.642, 9.591], [7.795, 4.222, 3.815], [5.632, 4.174, 2.344], [0.452, 0.281, 10.004], [0.948, 3.187, 9.468], [2.31, 0.8, 8.204], [8.091, 1.887, 2.406], [10.453, 10.975, 4.897], [7.789, 8.345, 7.334], [5.826, 10.714, 10.557], [3.358, 6.422, 8.95], [10.277, 5.445, 9.734], [5.67, 10.82, 7.926], [6.571, 9.606, 5.524], [4.463, 6.869, 2.821], [1.09, 5.835, 7.886], [5.111, 5.706, 0.381], [2.92, 4.362, 0.398], [7.481, 6.987, 4.5], [9.732, 5.994, 7.06], [1.635, 10.612, 6.141], [6.376, 8.669, 2.034], [4.121, 0.408, 5.879], [2.242, 2.059, 4.283], [6.947, 5.471, 6.605], [2.306, 5.431, 3.054], [5.856, 2.686, 5.147], [10.328, 0.729, 7.815], [2.047, 8.103, 5.787], [3.553, 3.312, 6.766], [9.229, 3.097, 8.913], [10.153, 8.348, 1.454], [10.609, 8.655, 7.137], [3.922, 10.154, 2.772], [7.375, 6.214, 9.37], [2.667, 10.952, 0.348], [11.022, 8.763, 9.721], [1.788, 8.004, 3.219], [8.369, 5.311, 1.416], [8.201, 0.677, 5.944], [9.798, 3.007, 0.419], [1.523, 2.26, 0.943], [9.209, 3.556, 6.345], [4.704, 1.935, 1.876], [10.447, 5.669, 4.549], [4.436, 5.895, 6.035], [6.579, 3.081, 10.642], [9.744, 0.087, 0.91], [4.932, 4.593, 8.506], [10.557, 8.247, 4.567], [6.345, 2.234, 7.629], [1.098, 6.112, 0.622], [5.476, 8.206, 10.358]], "Y": [[6.567, 6.143, 2.499], [3.656, 9.522, 6.938], [1.035, 3.896, 4.225], [2.752, 1.007, 2.401], [0.601, 9.828, 0.621], [1.53, 7.243, 9.696], [8.295, 4.533, 10.364], [8.3, 9.386, 1.109], [9.282, 7.494, 8.796], [4.353, 9.516, 0.643], [8.819, 9.51, 5.506], [0.021, 6.78, 2.556]], "Zr": [[6.264, 2.408, 3.196], [9.17, 3.652, 2.361], [2.524, 1.591, 6.277], [6.221, 7.464, 6.161], [0.291, 6.923, 6.089], [4.797, 3.518, 0.538], [3.155, 6.213, 1.339], [3.021, 5.21, 7.381], [9.777, 0.539, 2.939], [8.578, 5.24, 5.384], [6.542, 9.318, 9.055], [9.733, 1.393, 9.95], [0.752, 4.07, 0.32], [9.955, 1.671, 6.072], [5.608, 9.587, 3.655], [6.098, 1.387, 9.507], [6.178, 0.723, 6.073], [2.234, 1.483, 10.108], [10.633, 4.217, 8.026], [5.364, 6.386, 9.514], [5.656, 3.91, 6.784], [1.016, 9.58, 4.456], [0.661, 10.163, 8.188], [3.139, 6.844, 4.424]]}}, "structure_relaxed_by_dft": {"cubic_cell_side_angstrom": 11.035, "positions_angstrom": {"O": [[0.818, 10.696, 2.709], [5.241, 7.999, 7.837], [6.051, 0.5, 3.887], [4.207, 2.055, 10.151], [2.308, 9.067, 8.543], [4.575, 8.294, 5.054], [0.701, 2.907, 6.503], [2.699, 8.042, 0.395], [8.203, 8.907, 10.003], [0.03, 4.415, 2.286], [10.236, 2.402, 3.895], [1.859, 5.528, 5.543], [8.497, 10.159, 3.266], [8.049, 0.709, 9.693], [7.793, 4.162, 3.837], [5.678, 4.211, 2.315], [0.491, 0.247, 9.999], [0.868, 3.105, 9.477], [2.321, 0.789, 8.198], [8.096, 1.887, 2.397], [10.469, 10.938, 4.885], [7.774, 8.325, 7.312], [5.902, 10.678, 10.608], [3.353, 6.458, 8.87], [10.297, 5.453, 9.735], [5.696, 10.826, 7.961], [6.545, 9.606, 5.537], [4.457, 6.976, 2.767], [1.073, 5.81, 7.865], [5.075, 5.737, 0.386], [2.888, 4.429, 0.294], [7.467, 6.975, 4.487], [9.708, 5.978, 7.04], [1.632, 10.571, 6.135], [6.367, 8.729, 2.011], [4.131, 0.378, 5.893], [2.203, 1.997, 4.294], [6.926, 5.453, 6.613], [2.524, 5.25, 3.07], [5.837, 2.68, 5.159], [10.325, 0.735, 7.819], [2.044, 8.081, 5.733], [3.547, 3.293, 6.735], [9.187, 3.136, 8.935], [10.039, 8.424, 1.407], [10.595, 8.633, 7.09], [3.864, 10.117, 2.815], [7.36, 6.212, 9.38], [2.692, 10.943, 0.361], [11.005, 8.728, 9.679], [1.723, 7.824, 3.167], [8.463, 5.391, 1.487], [8.205, 0.664, 5.942], [9.797, 3.043, 0.451], [1.566, 2.284, 0.951], [9.197, 3.523, 6.351], [4.685, 1.986, 1.904], [10.406, 5.633, 4.529], [4.429, 5.875, 6.011], [6.566, 3.129, 10.65], [9.793, 0.165, 0.893], [4.877, 4.562, 8.525], [10.525, 8.223, 4.522], [6.343, 2.226, 7.649], [1.046, 6.136, 0.674], [5.449, 8.193, 10.338]], "Y": [[6.554, 6.214, 2.44], [3.637, 9.474, 6.921], [1.089, 3.885, 4.205], [2.761, 1.001, 2.408], [0.621, 9.771, 0.608], [1.516, 7.207, 9.68], [8.308, 4.56, 10.404], [8.203, 9.57, 1.012], [9.272, 7.477, 8.782], [4.356, 9.487, 0.665], [8.802, 9.482, 5.477], [10.841, 6.801, 2.501]], "Zr": [[6.275, 2.434, 3.202], [9.191, 3.647, 2.4], [2.527, 1.565, 6.282], [6.213, 7.438, 6.142], [0.271, 6.888, 6.048], [4.781, 3.553, 0.537], [3.099, 6.241, 1.361], [3.0, 5.192, 7.354], [9.802, 0.538, 2.927], [8.551, 5.206, 5.396], [6.527, 9.275, 9.014], [9.8, 1.44, 9.98], [0.753, 4.088, 0.33], [9.961, 1.648, 6.053], [5.584, 9.586, 3.663], [6.128, 1.38, 9.54], [6.179, 0.72, 6.076], [2.25, 1.466, 10.11], [10.613, 4.182, 8.013], [5.336, 6.369, 9.493], [5.635, 3.884, 6.798], [1.02, 9.541, 4.433], [0.653, 10.141, 8.169], [3.151, 6.807, 4.396]]}}, "run_times": ["melt and quench on the learned potential PET-MAD-S 1.6 (with VASP's single points, to correct its pressure), 6 runs (97 to 102 atoms): 4,230 to 7,935 s each on 4 vCPUs (AMD EPYC, Intel Xeon).", "r²SCAN+rVV10 relaxation in VASP, 5 runs (97 to 102 atoms): 336 to 968 s each on 16 vCPUs (AMD EPYC, Intel Xeon).", "r²SCAN response to a field in VASP, 4 runs (97 to 102 atoms): 1,248 to 2,754 s each on 16 vCPUs (AMD EPYC, Intel Xeon).", "r²SCAN+rVV10 force constants in VASP, 4 runs (97 to 102 atoms): 544 to 958 s each on 16 vCPUs (AMD EPYC, Intel Xeon).", "r²SCAN+rVV10 elastic constants in VASP, 5 runs (97 to 102 atoms): 725 to 1,456 s each on 16 vCPUs (AMD EPYC, Intel Xeon).", "HSE06 levels in VASP, 4 runs (97 to 102 atoms): 215 to 412 s each on 16 vCPUs (AMD EPYC, Intel Xeon).", "r²SCAN optical spectrum in VASP, 4 runs (97 to 102 atoms): 606 to 1,021 s each on 16 vCPUs (AMD EPYC, Intel Xeon)."]}